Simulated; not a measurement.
{"formula": "Pu3TeBr7", "space_group": "P3m1", "property": "relaxed structure and formation energy", "method": {"name": "r²SCAN+rVV10", "program": "dft", "known_error": "On compounds of Pa to Cm in our tests, with or without rVV10, it missed over 50 measured formation enthalpies by 0.07 to 0.08 eV per atom and 147 volumes by 2.2% on average."}, "notes": ["A learned potential took the relaxation's first steps, and DFT finished it. No distortion of lower symmetry was looked for, except any that an order of spins or orbitals brings, so the crystal may be unstable against one.", "The values with spin–orbit coupling rest on a further run, with no atom moved and the spins started along c. All the others leave it out. With Pa to Cm we haven't tested the coupling's effect on the formation energy against measurement, and it can differ much between functionals and between programs.", "The hull is built from a list of measured and predicted phases of these elements, in the same method. Most of those were relaxed by a learned potential and then loosely by DFT, which in a few left the potential's cell as it was.", "In our tests the cohesive energies of Th to Cm missed by up to 1 eV per atom.", "The density takes Pu's mass number as 244.", "A label such as Br1 counts that element's sites, in the structure's order.", "Our list of phases has no other structure of this formula, so none was compared.", "A partly filled 5f shell has several states in r²SCAN, and a calculation can end in one that is up to 0.1 eV per atom above the lowest, with another gap and another ranking of the magnetic orders.", "The moments on plutonium are the spins alone, without the orbital moment, which opposes the spin and is usually as large or larger. The real moments on plutonium, and their order, may be quite different, or they may vanish. With five 5f electrons plutonium's real moment is about 1 μB at most, and with six it is zero, so a larger spin here doesn't mean a larger real moment.", "Plutonium has no stable isotope, so this crystal is radioactive.", "With spin–orbit coupling a gap in r²SCAN+rVV10 is usually too narrow, so it needn't be nearer the real one than the gap without.", "r²SCAN+rVV10 can choose the wrong magnetic order, or give one to a crystal that really has none."], "caution": "Some of these results are doubtful; see the notes after them.", "structure": {"cell": {"a": 8.585, "c": 6.415}, "sites": [["Pu", "3d", 0.1642, 0.8358, 0], ["Te", "1a", 0, 0, 0.2818], ["Br", "1b", "1/3", "2/3", 0.7416], ["Br", "3d", 0.4906, 0.5094, 0.2406], ["Br", "3d", 0.8358, 0.1642, 0.7625]], "relaxed_in": "r²SCAN+rVV10", "before_relaxation": {"source": "a calculated one from the Alexandria database", "space_group": "P3m1", "cell": {"a": 8.638, "c": 6.971}, "sites": [["Pu", "3d", 0.1651, 0.8349, 0], ["Te", "1a", 0, 0, 0.2569], ["Br", "1b", "1/3", "2/3", 0.764], ["Br", "3d", 0.4905, 0.5095, 0.2191], ["Br", "3d", 0.841, 0.159, 0.7782]]}}, "values": {"formation_energy_eV_per_atom": -1.778, "energy_above_hull_meV_per_atom": 79, "cohesive_energy_eV_per_atom": 3.96, "band_gap_eV": 0.88, "gap_is_direct": false, "least_direct_gap_eV": 0.93, "density_g_per_cm3": 5.76, "volume_Å3_per_atom": 37.22, "magnetic_order": "ferromagnetic", "kind_of_order_is_decided_in_this_method": false, "net_moment_μB_per_formula_unit": 15.0, "formation_energy_with_spin_orbit_eV_per_atom": -1.748, "band_gap_with_spin_orbit_eV": 0.74, "dimensions_of_bonding": 2, "is_polar": true, "nearest_neighbours_Å": {"Pu–Br": 2.88, "Pu–Te": 3.04}, "neighbours": {"Pu": "5 Br (4 at 2.88 and 1 at 3.01 Å) and 1 Te at 3.04 Å [PuBr₅Te octahedron, angles 85 to 95°]", "Te": "3 Pu at 3.04 Å", "Br1": "3 Pu at 3.01 Å", "Br2": "2 Pu at 2.88 Å (98° apart)", "Br3": "2 Pu at 2.88 Å (95° apart)"}, "lowest_mixture_of_other_formulas": [{"formula": "PuBr3", "space_group": "C2/m", "share_of_atoms": 0.849, "formation_energy_eV_per_atom": -1.936, "structure_is_from": "the Materials Project"}, {"formula": "Pu2Te3", "space_group": "Pnma", "share_of_atoms": 0.151, "formation_energy_eV_per_atom": -1.416, "structure_is_by_analogy": true}], "energy_above_that_mixture_meV_per_atom": 79}, "notes_on_the_results": {"notes": ["Through its 1 Te and 5 Br, Pu shares edges with 4 Pu.", "The strongest bonds, judged by their lengths, form layers, and the shortest contact between those is Te–Br at 3.93 Å.", "The formation energy is relative to distorted δ-Pu (not its usual form, antiferromagnetic in r²SCAN+rVV10, unlike the real metal), trigonal Te and solid Br₂.", "The magnetic order is undecided, since the lowest states are too close to rank with confidence.", "The gap depends on the order: in r²SCAN+rVV10 and on the same k-points, another state, with opposed spins and no net moment, has a gap that is 0.06 eV wider.", "The band gap is indirect, from A to H. Both edges of the gap belong to the majority spin. The least direct gap within one spin lies at H. r²SCAN puts the filled 5f levels of plutonium too high and the empty ones too low, so the real gap may be much wider than r²SCAN's, as it was by 1.5 to 2 eV in our tests of three dioxides.", "Spin–orbit coupling changes the gap by at most a third, and on average narrows the direct gaps by under a third of the least one, so the bands are taken not to be inverted by it."]}, "run_times": {"relaxation_and_ground_state": ["The learned potential PET-OMat, first guess at the structure, which DFT may not use (11 atoms): 7 s on 4 vCPUs (AMD EPYC).", "r²SCAN+rVV10 single point, 6 runs (11 atoms, spin-polarised): from 2.1 min (36 k-points, light settings) to 4.7 min (36 k-points) on 4 vCPUs (Intel Xeon), summing to 21 min.", "r²SCAN+rVV10 single point, 11 runs (spin-polarised): from 32 s (22 atoms, 18 k-points, light settings) to 3.0 min (22 atoms, 24 k-points, light settings) on 16 vCPUs, summing to 16 min.", "r²SCAN+rVV10 relaxation, 4 runs (spin-polarised): from 49 s (11 atoms, 60 k-points, 2 steps) to 3.1 min (11 atoms, 150 k-points, 2 steps) on 16 vCPUs, summing to 8.8 min.", "r²SCAN+rVV10 single point with band energies, 3 runs (11 atoms, spin-polarised): from 55 s (150 k-points, bands at 24 k-points) to 3.2 min (150 k-points, bands at 69 k-points) on 16 vCPUs, summing to 5.3 min.", "r²SCAN+rVV10+SOC single point with band energies, 2 runs (11 atoms, 36 k-points): 4.4 min (with a search for the band edges over many further k-points) and 8.6 min (bands at 15 k-points) on 16 vCPUs.", "Together these used 13 vCPU-hours."]}}